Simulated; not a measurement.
{"formula": "Sc3MgN", "space_group": "Cm", "property": "relaxed structure and formation energy", "method": {"name": "r²SCAN", "program": "dft", "known_error": "On compounds other than oxides and halides in our tests, it missed measured formation enthalpies by 0.06 eV per atom and volumes by 1.6% on average. Its competing phases and elements may have used any of our builds. Put on one zero, their energies agreed within 0.13 meV per atom in nine of ten, but about one magnetic run in fifty ended in another state."}, "notes": ["The hull is built from a list of measured and predicted phases of these elements, in the same method. Most of those were relaxed by a learned potential and then loosely by DFT, which in a few left the potential's cell as it was.", "In our tests the cohesive energies of 22 transition metals missed by 0.4 eV per atom on average, and a compound carries its elements' errors in proportion.", "The states at the Fermi level are averaged over about 0.1 eV.", "A label such as Sc1 counts that element's sites, in the structure's order.", "The formation energy is relative to hcp Sc (ferromagnetic in r²SCAN, unlike the real metal; the moments lower that metal by about 40 meV per Sc atom), hcp Mg and N₂ molecules.", "r²SCAN can give a metal moments that are too large, or that the real one lacks, and can choose the wrong order."], "values": {"formation_energy_eV_per_atom": -0.84, "energy_above_hull_meV_per_atom": 62, "cohesive_energy_eV_per_atom": 4.56, "band_gap_eV": 0.0, "states_at_fermi_level_per_eV_per_atom": 0.72, "unenhanced_sommerfeld_coefficient_mJ_per_K2_per_mol_of_atoms": 1.7, "density_g_per_cm3": 3.02, "volume_Å3_per_atom": 19.07, "magnetic_order": "ferromagnetic", "kind_of_order_is_decided_in_this_method": true, "net_moment_μB_per_formula_unit": 1.28, "dimensions_of_bonding": 3, "is_polar": true, "nearest_neighbours_Å": {"Sc–N": 2.2, "Sc–Mg": 3.18}, "neighbours": {"Sc1 and Sc6": "3 N at 2.20 to 2.24 Å, 11 Sc at 3.07 to 3.36 Å and 1 Mg at 3.34 to 3.36 Å", "Sc2": "3 N (1 at 2.20 and 2 at 2.22 Å), 10 Sc at 3.07 to 3.44 Å and 2 Mg at 3.25 Å", "Sc3 and Sc4": "6 Mg at 3.18 to 3.24 Å and 6 Sc at 3.23 to 3.44 Å", "Sc5": "3 N (2 at 2.23 and 1 at 2.25 Å), 10 Sc at 3.07 to 3.40 Å and 2 Mg at 3.25 Å", "Mg1 and Mg2": "9 Sc at 3.18 to 3.36 Å and 3 Mg at 3.23 to 3.44 Å", "N1 and N2": "6 Sc at 2.20 to 2.25 Å [NSc₆ octahedron, angles 87 to 94°]"}, "lowest_mixture_of_other_formulas": [{"formula": "Sc4Mg3", "space_group": "I4/mmm", "share_of_atoms": 0.467, "formation_energy_eV_per_atom": -0.036, "structure_is_from": "Alexandria"}, {"formula": "Sc6N5", "space_group": "C2/m", "share_of_atoms": 0.44, "formation_energy_eV_per_atom": -2.002, "structure_is_from": "Alexandria"}, {"formula": "Sc", "share_of_atoms": 0.093}], "energy_above_that_mixture_meV_per_atom": 58}, "structure": {"cell": {"a": 21.95, "b": 3.231, "c": 5.545, "beta": 104.13}, "sites": [["Sc", "2a", 0, 0, 0], ["Sc", "2a", 0.114, 0, 0.7717], ["Sc", "2a", 0.2459, 0, 0.5394], ["Sc", "2a", 0.367, 0, 0.0162], ["Sc", "2a", 0.4982, 0, 0.494], ["Sc", "2a", 0.6144, 0, 0.2772], ["Mg", "2a", 0.7411, 0, 0.0369], ["Mg", "2a", 0.872, 0, 0.5266], ["N", "2a", 0.0565, 0, 0.3873], ["N", "2a", 0.5579, 0, 0.8859]], "relaxed_in": "r²SCAN", "before_relaxation": {"source": "a calculated one from the Alexandria database", "space_group": "Cm", "cell": {"a": 21.928, "b": 3.229, "c": 5.594, "beta": 104.62}, "sites": [["Sc", "2a", 0, 0, 0], ["Sc", "2a", 0.1151, 0, 0.7754], ["Sc", "2a", 0.2473, 0, 0.56], ["Sc", "2a", 0.3676, 0, 0.0239], ["Sc", "2a", 0.499, 0, 0.4922], ["Sc", "2a", 0.6145, 0, 0.2785], ["Mg", "2a", 0.7429, 0, 0.0573], ["Mg", "2a", 0.8723, 0, 0.5335], ["N", "2a", 0.0576, 0, 0.3897], ["N", "2a", 0.5587, 0, 0.885]]}}, "notes_on_the_results": {"notes": ["DFT reaches this structure both by itself and after a learned potential has taken the relaxation's first steps. No distortion of lower symmetry was looked for, except any that an order of spins or orbitals brings, so the crystal may be unstable against one.", "Through their 3 N, Sc1, Sc2, Sc5 and Sc6 each share edges with 3 Sc, and corners with 9 Sc (Sc–N–Sc 92 to 180°). That count leaves out Mg.", "The crystal lies 62 meV per atom above another structure of this formula, one from Alexandria in space group Pm-3m. That structure has a formation energy of −0.901 eV per atom and 18.4 Å³ per atom, and is listed with 5 atoms in its primitive cell. On its own mesh of k-points, that structure's gap is zero in r²SCAN."]}, "run_times": {"relaxation_and_ground_state": ["The learned potential PET-MAD, first guess at the structure, which DFT may not use (10 atoms): 10 s on 4 vCPUs (AMD EPYC).", "r²SCAN single point, 3 runs (10 atoms): from 19 s (192 k-points, light settings) to 72 s (60 k-points, spin-polarised) on 4 vCPUs (AMD EPYC), summing to 2.1 min.", "r²SCAN single point, 20 runs (spin-polarised): from 18 s (10 atoms, 336 k-points, light settings) to 7.2 min (40 atoms, 84 k-points, light settings) on 16 vCPUs (AMD EPYC), summing to 36 min.", "r²SCAN relaxation, 6 runs (spin-polarised): from 27 s (10 atoms, 80 k-points, 4 steps) to 2.7 min (40 atoms, 80 k-points, 5 steps) on 16 vCPUs (AMD EPYC), summing to 8.5 min.", "r²SCAN single point with band energies (10 atoms, 640 k-points, bands at 341 k-points, spin-polarised): 89 s on 16 vCPUs (AMD EPYC).", "Together these used 12 vCPU-hours."]}}